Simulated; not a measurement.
{"formula": "Ca3CoRhO6", "space_group": "P-1", "property": "electric field gradients and quadrupole couplings", "method": {"name": "r²SCAN+U (U = 2.3 eV on Co)", "program": "dft", "known_error": "In our tests on 74 crystals, none a known magnet or with a U, 83 quadrupole couplings lay typically 10% from the measured ones, but small ones can be far off, and in four salts with nearly degenerate d orbitals Fe's Mössbauer splittings were mostly 1.6 to 3 times too large."}, "notes": ["The gradients are for atoms at rest. Vzz is the tensor's principal value of largest size. A coupling is the size of eQVzz/h, for the isotope's tabulated quadrupole moment Q (Stone, IAEA, INDC(NDS)-0833, 2021). A site's number counts its element's sites in the structure's order.", "The gradients are those of the magnetic state, whose order, uneven filling of the orbitals or slight distortion can give a site a gradient or an asymmetry that the structure's symmetry forbids. Where it makes a site's atoms differ, the largest is given. An NQR line leaves out the hyperfine field of that order, which would split it.", "The remaining notes are on the crystal's structure and ground state.", "r²SCAN+U can choose the wrong magnetic order, or give one to a crystal that really has none.", "With a U, an order of the d orbitals can distort a crystal far more than it really does."], "caution": "Some of these results are doubtful; see the notes after them.", "structure": {"cell": {"a": 6.339, "b": 6.419, "c": 6.425, "alpha": 91.47, "beta": 91.88, "gamma": 91.81}, "sites": [["Ca", "2i", 0.1174, 0.385, 0.7482], ["Ca", "2i", 0.2503, 0.8861, 0.6136], ["Ca", "2i", 0.383, 0.7523, 0.1144], ["Co", "2i", 0.2489, 0.2571, 0.2446], ["Rh", "1a", 0, 0, 0], ["Rh", "1h", 0.5, 0.5, 0.5], ["O", "2i", 0.0376, 0.7015, 0.9084], ["O", "2i", 0.0896, 0.9581, 0.2945], ["O", "2i", 0.2039, 0.5509, 0.4152], ["O", "2i", 0.2954, 0.0846, 0.9482], ["O", "2i", 0.4114, 0.2058, 0.5439], ["O", "2i", 0.4631, 0.592, 0.7981]], "relaxed_in": "r²SCAN+U (U = 2.3 eV on Co)", "starting_structure": "a calculated one from the Materials Project"}, "values": {"sites": {"Ca1": {"Vzz_1e21_V_per_m2": 1.08, "asymmetry": 0.56, "isotope": "43Ca", "quadrupole_coupling_size_MHz": 1.07, "highest_NQR_line_MHz": 0.221}, "Ca2": {"Vzz_1e21_V_per_m2": 0.98, "asymmetry": 0.68, "isotope": "43Ca", "quadrupole_coupling_size_MHz": 0.969, "highest_NQR_line_MHz": 0.198}, "Ca3": {"Vzz_1e21_V_per_m2": 1.05, "asymmetry": 0.39, "isotope": "43Ca", "quadrupole_coupling_size_MHz": 1.04, "highest_NQR_line_MHz": 0.218}, "Co": {"Vzz_1e21_V_per_m2": -3.1, "asymmetry": 0.16, "Vzz_axis": "at 65° to its shortest bond (to O)", "isotope": "59Co", "quadrupole_coupling_size_MHz": 31.5, "highest_NQR_line_MHz": 6.72}, "Rh1": {"Vzz_1e21_V_per_m2": -16.8, "asymmetry": 0.71}, "Rh2": {"Vzz_1e21_V_per_m2": -16.5, "asymmetry": 0.83}, "O1": {"Vzz_1e21_V_per_m2": 6.38, "asymmetry": 0.77, "isotope": "17O", "quadrupole_coupling_size_MHz": 3.95, "highest_NQR_line_MHz": 1.08}, "O2": {"Vzz_1e21_V_per_m2": -6.5, "asymmetry": 0.98, "isotope": "17O", "quadrupole_coupling_size_MHz": 4.02, "highest_NQR_line_MHz": 1.07}, "O3": {"Vzz_1e21_V_per_m2": 6.32, "asymmetry": 0.97, "isotope": "17O", "quadrupole_coupling_size_MHz": 3.91, "highest_NQR_line_MHz": 1.04}, "O4": {"Vzz_1e21_V_per_m2": 6.32, "asymmetry": 0.99, "isotope": "17O", "quadrupole_coupling_size_MHz": 3.91, "highest_NQR_line_MHz": 1.04}, "O5": {"Vzz_1e21_V_per_m2": -6.6, "asymmetry": 0.95, "isotope": "17O", "quadrupole_coupling_size_MHz": 4.08, "highest_NQR_line_MHz": 1.09}, "O6": {"Vzz_1e21_V_per_m2": 6.42, "asymmetry": 0.79, "isotope": "17O", "quadrupole_coupling_size_MHz": 3.98, "highest_NQR_line_MHz": 1.09}}}, "ground_state": {"method": "r²SCAN+U", "program": "dft", "energy_above_hull_meV_per_atom": 20, "magnetic_order": "antiferromagnetic", "kind_of_order_is_decided_in_this_method": false}, "notes_on_the_results": {"notes": ["By Löwdin's projections, Co's d orbitals hold 7.21 electrons, and dxy + dx²−y² − (dxz + dyz)/2 − dz² is −0.12, with z along the axis of Vzz. These counts move charge from anions to cations, so they compare only between sites with like neighbours, and to about 0.03 electron. A positive imbalance makes Vzz more positive, but uneven p orbitals, which aren't counted, often outweigh it.", "Where the asymmetry is near 1, Vzz's sign and axis say little.", "The remaining notes are on the crystal's structure and ground state.", "The crystal's structure is within 0.1 Å of space group C2/c.", "The crystal's relaxation began in space group R-3c with 22 atoms in the primitive cell, and didn't keep that symmetry.", "The magnetic order is undecided, since the lowest states are too close to rank with confidence.", "The electrons with a U may settle in several states, and this is the lowest that a search found in this cell.", "The crystal has moments on Rh, which has no U, and in our tests on such compounds the gap in r²SCAN+U was typically a third of HSE06's.", "The ground state leaves out spin–orbit coupling, which is strong on Rh, and can change or remove the moments, and with them the order and any gap."]}, "run_times": {"this_property": ["r²SCAN+U single point with electric field gradients (44 atoms, 72 k-points, spin-polarised): 2.2 min on 16 vCPUs (AMD EPYC).", "r²SCAN+U single point (44 atoms, 72 k-points, spin-polarised): 2.1 min on 16 vCPUs (AMD EPYC).", "Together these used 69 vCPU-minutes."]}}